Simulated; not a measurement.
{"formula": "ZnNiRhO4", "space_group": "Imma", "property": "orbital make-up of the electronic states", "method": {"name": "r²SCAN+U (U = 2.4 eV on Ni), with Löwdin's projections of the states", "program": "our DFT code", "known_error": "In our tests on eleven compounds of Cr to Ni, VASP's U, which acts on other orbitals than our DFT code's, gave the d states 1 to 9 points more of the valence edge, in one made the lowest empty state another band's, and moved the d states' centre up by up to 0.4 eV and the anion's p down by up to 0.6 in the five where those were compared, while another choice of orbitals often changes a share by 10 to 60% of itself."}, "notes": ["Our DFT code projects the states on free atoms' orbitals, made orthogonal by Löwdin's method, and our own script averages over energy, so counts and shares are approximate.", "A shell's centre is the mean energy of the middle 80% of its filled states, over all its element's atoms, and its marks are the means around their 10% and 90% points. Its count includes its share of the bonds, so a formally empty shell has one too.", "What a shell has below the lowest energy that is counted, as in the 2s bands of N, O and F, is left out, so its count can be short.", "In our tests against measurement (in arXiv:1505.05245 and arXiv:2007.11150), r²SCAN put the d states of Zn and Cd 1.6 to 3.2 eV too high.", "Energies are from the Fermi level, and states are counted down to −12 eV, or −17 for Zn 3d. A shell may have gaps between its marks, so its centre is a mean and needn't be a level. Weight in a distant band can pull a mark far out, and the centre too.", "The U lowers the filled states of the shell that it acts on and raises the empty ones, so these figures depend on its size.", "Densities of states are of both spins, and are converged to about 5%, except beside narrow peaks and in dips. Those at the Fermi level are averaged over about 0.1 eV, so beside a steep edge they take in its tail.", "The rest of the states lies in shells that aren't named, such as most elements' outer s, or in no orbital, as between the atoms. Most metals' empty p shells aren't projected on, so their neighbours' counts and shares take in part of that weight.", "The remaining notes are on the crystal's structure and ground state.", "r²SCAN+U can choose the wrong magnetic order, or give one to a crystal that really has none."], "caution": "The crystal's structure or ground state is in some doubt; see the notes after the results.", "structure": {"cell": {"a": 5.84, "b": 6.009, "c": 8.473}, "sites": [["Zn", "4e", 0, 0.25, 0.638], ["Ni", "4c", 0.25, 0.25, 0.25], ["Rh", "4a", 0, 0, 0], ["O", "8h", 0, 0.0216, 0.2332], ["O", "8i", 0.2309, 0.25, 0.003]], "relaxed_in": "r²SCAN+U (U = 2.4 eV on Ni)", "starting_structure": "a calculated one from the Alexandria database"}, "values": {"filled_shells": {"Zn 3d": {"electrons_per_atom": 9.9, "centre_eV": -5.56, "lower_mark_eV": -6.7, "upper_mark_eV": -3.6}, "Ni 3d": {"electrons_per_atom": 8.2, "centre_eV": -3.25, "lower_mark_eV": -6.0, "upper_mark_eV": -1.5}, "Rh 4d": {"electrons_per_atom": 7.0, "centre_eV": -3.0, "lower_mark_eV": -6.7, "upper_mark_eV": -0.4}, "O 2p": {"electrons_per_atom": 5.1, "centre_eV": -4.18, "lower_mark_eV": -6.8, "upper_mark_eV": -1.2}}, "states_at_the_fermi_level_per_eV_per_atom": 0.37, "mean_states_per_eV_per_atom_in_ranges_from_the_fermi_level": {"−1.5 to 0 eV": 0.63, "−0.3 to 0 eV": 0.34, "0 to 0.3 eV": 0.31, "0 to 1.5 eV": 0.095}, "shares_at_the_fermi_level_percent": {"Rh 4d": 51, "O 2p": 39, "Ni 3d": 6, "Zn 3d": 1, "the rest": 3}, "states_at_the_fermi_level_per_eV_per_atom_of_its_element": {"Zn 3d": 0.038, "Ni 3d": 0.14, "Rh 4d": 1.31, "O 2p": 0.25}}, "ground_state": {"method": "r²SCAN+U", "program": "our DFT code", "energy_above_hull_meV_per_atom": 6, "magnetic_order": "ferrimagnetic"}, "notes_on_the_results": {"notes": ["Within 1.5 eV of the Fermi level the density of states, per eV and atom and averaged over about 0.1 eV, is highest (0.96) at −0.80 eV. Within 1.5 eV of the Fermi level it is lowest (0.000) at +1.20 eV.", "The remaining notes are on the crystal's structure and ground state.", "The electrons with a U may settle in several states, and this is the lowest that a search found in this cell.", "The crystal comes out as a metal with its U, which suits insulators: a U favours moments, and an order of charges or orbitals that would open a gap can be missed.", "The ground state leaves out spin–orbit coupling, which is strong on Rh, and can change or remove the moments, and with them the order and any gap."]}, "run_times": {"this_property": ["Our DFT code, r²SCAN+U single point with density of states (14 atoms, 9×9×9 k-mesh, 16×16×16 k-mesh for the density of states, spin-polarised): 1.9 min on 16 vCPUs (AMD EPYC)."]}}